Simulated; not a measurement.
{"formula": "WO3", "space_group": "P-42_1m", "property": "point defect", "of": {"defect": "S on O's site", "site": ["O", "4e", 0.2437, 0.7437, 0.5093]}, "method": {"name": "HSE06 supercell at one k-point, with the atoms held where r²SCAN left them after a search in PBEsol, and corrected for its size", "program": "VASP 6.6.1, with our DFT code for the band gap and the permittivities, and pydefect 0.10.1 for the correction", "known_error": "This sort of defect wasn't checked systematically, but donors' levels deeper than 0.1 eV were 0.3 eV from measured ones on average, and anion vacancies' 0.5 eV."}, "notes": ["No charge more positive than +4 was calculated, though it may reach one, so a level may be missing. An electron that might trap itself beside it wasn't sought. Only the nearest neighbours are listed, so longer bonds may be left out.", "In such a compound of W, HSE06's gap may be too wide as well as too narrow, and the levels' depths err with it.", "The remaining notes are on the crystal's structure and ground state.", "The gap in r²SCAN is typically 20 to 30% too narrow, by our tests."], "caution": "Some of these results are doubtful; see the notes after them.", "values": {"host_band_gap_eV": 2.48, "stable_charges": [4, 0], "further_charges_may_be_stable": true, "transition_levels": [{"charges": "+4/0", "above_valence_band_eV": 2.17, "below_conduction_band_eV": 0.31}]}, "structure": {"cell": {"a": 7.563, "c": 3.901}, "sites": [["W", "4e", 0.2309, 0.7309, 0.0599], ["O", "4e", 0.2437, 0.7437, 0.5093], ["O", "8f", 0.0057, 0.2509, 0.005]], "relaxed_in": "r²SCAN", "starting_structure": "a calculated one from the Materials Project"}, "ground_state": {"method": "r²SCAN", "program": "our DFT code", "energy_above_hull_meV_per_atom": 0, "magnetic_order": "none"}, "notes_on_the_results": {"notes": ["The perfect crystal gains by a distortion that a defect or a carrier set off in another calculation, so it is probably unstable at 0 K, and these numbers are for the undistorted form.", "Charges from +4 to −2 were calculated, in a supercell of 64 atoms whose images lie 10.7 Å apart. There, at one mean-value k-point, away from Γ, VASP relaxed 21 defect structures with PBEsol, and then, with r²SCAN, the best at each charge that the defect held. A relaxation stops, often at its first step in the second functional, once it is predicted to gain under 4 meV more in the first or 8 meV in the second, and that gain is counted. One that runs out of steps may have up to 50 meV left. The size correction (after Kumagai and Oba) uses a static permittivity of 11 to 32 by axis. Of two sites it is on the one that is lowest at a charge of 0, by 0.14 eV in PBEsol. Its other charges were started only there, and on another site its levels may differ.", "VASP then ran HSE06 on five of the defect's structures and on the perfect cell, with the atoms held. Those are the states that were stable in r²SCAN or might become so, and the hybrid hasn't tested any other charge. The valence-band top is the perfect cell's highest level, moved by r²SCAN's step from its k-point to the true top, and the gap of 2.5 eV is HSE06's by our DFT code. These values leave out spin–orbit coupling, which narrows the ground state's gap by 0.07 eV.", "As the Fermi level rises through the gap, the defect's charge goes from +4 to 0. (+4/0) lies 2.17 eV above the valence-band top and 0.31 eV below the conduction-band bottom. It takes more than one electron at once (negative U), and there the charge +3 lies 0.14 eV higher by a hydrogen-like estimate, +2 lies 0.28 eV higher and +1 lies 0.17 eV higher. No negative state was found to be stable in the gap.", "Counting from the valence-band top, the study from r²SCAN's energies, in the same gap, has (+4/0) at 2.04 eV.", "At a charge of 0, it has 2 W at 2.22 to 2.49 Å, where O had 2 W at 1.76 to 2.15 Å, and lies 0.9 Å off the site. At a charge of +4, it has 2 O at 1.61 Å, where O had 1 W at 1.76 Å (of which 1 W is now 2.62 Å away), and lies 1.6 Å off the site, and one O atom has moved 0.9 Å towards the defect's site.", "Another form of this crystal is 4 meV per atom lower, so this one may be unstable to a distortion that this supercell can't hold."]}, "run_times": {"this_property": ["Our DFT code, r²SCAN single point (16 atoms, 54 k-points): 10 s on 4 vCPUs (AMD EPYC).", "Our DFT code, HSE06 single point with band energies (16 atoms, 54 k-points, bands at 1 k-point): 31 s on 16 vCPUs (AMD EPYC).", "Our DFT code, r²SCAN single point with band energies (16 atoms, 108 k-points, bands at 4 k-points): 14 s on 4 vCPUs (AMD EPYC).", "Our DFT code, r²SCAN DFPT Γ-point phonons, permittivity and Born charges with their ground state (16 atoms, 72 k-points, further k-points of its own for the field's response): 56 s on 16 vCPUs (AMD EPYC).", "pydefect, finite-size charge corrections, 27 runs: 2 to 3 s each on 4 vCPUs (AMD EPYC), summing to 59 s.", "Its runs, timed or not, include those on the perfect crystal, and the semilocal search for the defect's structures."]}}